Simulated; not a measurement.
{"formula": "CdGeAs1.5P0.5", "space_group": "I-42d", "property": "random alloy", "of": {"alloy": "CdGe(As1-xPx)2", "x": 0.25}, "method": {"name": "r²SCAN+rVV10 on a special quasirandom cell of 96 atoms, at 0 K and without the entropy of mixing; the gap is HSE06's without spin–orbit coupling, self-consistent on one k-point, plus what a dense mesh adds in the end members, and with degenerate band edges averaged", "program": "The DFT code, and icet 4.0 for the arrangement", "known_error": "In our tests on 14 alloys of tetrahedral semiconductors, the gap (with spin–orbit coupling, where that was calculated) was on average 0.2 eV narrower than the measured one (mostly at low temperature); outside the nitrides the bowing was on average 0.1 eV off, and usually too small; and six alloys' interaction parameters lay on average 0.03 eV from those fitted to phase diagrams, usually above."}, "notes": ["The distances are means over each shared site's 4 nearest atoms.", "The formation energy is relative to hcp Cd, diamond Ge, grey As and black P (measured enthalpies usually start from red P or else from white P, which lies higher)."], "values": {"band_gap_eV": 0.81, "band_gap_with_spin_orbit_eV": 0.77, "gap_type": "direct", "valence_top_at": "Γ", "conduction_bottom_at": "Γ", "bowing_at_this_x_eV": 0.13, "end_members_gaps_in_this_structure_eV": {"CdGeAs2": 0.52, "CdGeP2": 1.75}, "mixing_energy_meV_per_atom": 3.2, "interaction_parameter_eV_per_shared_site": 0.034, "formation_energy_eV_per_atom": -0.135, "density_g_per_cm3": 5.37, "volume_Å3_per_atom": 24.21, "volume_above_vegards_law_percent": -0.1, "mean_nearest_neighbour_distances_Å": {"Cd–As": 2.63, "Cd–P": 2.56, "Ge–As": 2.43, "Ge–P": 2.35}}, "structure": {"cell": {"a": 5.901, "c": 11.124}, "sites": [["Cd", "4a", 0, 0, 0], ["Ge", "4b", 0, 0, 0.5], [{"As": 0.75, "P": 0.25}, "8d", 0.2795, 0.25, 0.125]], "relaxed_in": "r²SCAN+rVV10", "starting_structure": "one between the relaxed CdGeAs2 and CdGeP2, both begun in the structure of CdGeAs2, which is a calculated one from the Materials Project"}, "ground_state": {"method": "r²SCAN+rVV10", "program": "dft", "energy_above_hull_meV_per_atom": 3}, "notes_on_the_results": {"notes": ["The gap with spin–orbit coupling is HSE06's, less the 0.04 eV that the coupling takes from r²SCAN+rVV10's gap in this cell.", "The structure is the supercell's average, in CdGeAs2's symmetry, and the atoms lie up to 0.14 Å from its sites. A learned potential took the relaxation's first steps, and DFT finished it."]}, "run_times": {"this_property": ["r²SCAN+rVV10 single point, 5 runs (8 atoms): from 4 s (75 k-points, light settings) to 9 s (256 k-points) on 4 vCPUs (AMD EPYC), summing to 35 s.", "r²SCAN+rVV10 relaxation (8 atoms, 200 k-points, 5 steps): 9 s on 16 vCPUs (AMD EPYC).", "r²SCAN+rVV10 single point with band energies, 3 runs (8 atoms, 147 k-points): from 8 s (bands at 3 k-points) to 13 s (bands at 70 k-points) on 4 vCPUs (AMD EPYC), summing to 30 s.", "The learned potential PET-MAD, first guess at the structure, which DFT may not use (8 atoms): 19 s on 4 vCPUs (AMD EPYC).", "r²SCAN+rVV10 single point, 4 runs (8 atoms): from 10 s (245 k-points) to 14 s (96 k-points) on 4 vCPUs (AMD EPYC), summing to 46 s.", "r²SCAN+rVV10 relaxation (8 atoms, 75 k-points, 5 steps): 11 s on 4 vCPUs (AMD EPYC).", "r²SCAN+rVV10 relaxation (96 atoms, 2×2×2 k-mesh, 4 steps): 2.5 min on 16 vCPUs (AMD EPYC).", "r²SCAN+rVV10 single point with band energies, 4 runs (8 atoms): from 8 s (75 k-points, bands at 8 k-points) to 12 s (75 k-points, bands at 38 k-points) on 4 vCPUs (AMD EPYC), summing to 38 s.", "r²SCAN+rVV10 single point with band energies (96 atoms, 1 k-point, bands at 1 k-point): 29 s on 16 vCPUs (AMD EPYC).", "The learned potential PET-MAD, relaxations of the shaken end members, with the choice of their supercell (96 atoms): 58 s on 4 vCPUs (AMD EPYC).", "HSE06 single point with band energies, 4 runs (8 atoms, bands at 4 k-points): from 15 s (12 k-points) to 30 s (75 k-points) on 16 vCPUs (AMD EPYC), summing to 94 s.", "icet and the learned potential PET-MAD, search for a special quasirandom structure, and its relaxation to start DFT from (96 atoms): 40 s on 4 vCPUs (AMD EPYC).", "r²SCAN+rVV10+SOC single point with band energies, 2 runs (8 atoms, 12 k-points, bands at 4 k-points): 18 to 24 s each on 4 vCPUs (AMD EPYC).", "r²SCAN+rVV10+SOC single point with band energies (96 atoms, 1 k-point, bands at 1 k-point): 95 s on 16 vCPUs (AMD EPYC).", "HSE06 single point with unfolded bands (96 atoms, 1 k-point, bands at 1 k-point): 15 min on 32 vCPUs (AMD EPYC).", "Together these used 10 vCPU-hours.", "Its runs, timed or not, include those on its pure end members."]}}